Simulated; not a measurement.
{"formula": "CsYTe3O8", "space_group": "R-3", "property": "the gap's shift by zero-point motion and by warming, and its slope", "method": {"name": "the gap with temperature, starting from the crystal as relaxed in r²SCAN", "program": "VASP 6.6.1; our DFT code; the learned potential PET-OMAD; the learned potential PET-MAD; the learned potential PET-OMat", "settings": {"functional": "r2SCAN"}, "run_in": "r²SCAN", "in_general": "Second-order perturbation theory (Allen, Heine and Cardona, non-adiabatic) shifts the ground state's band edges by PBEsol's or r²SCAN's harmonic phonons, corrected for long polar waves. Thermal expansion comes from a learned potential, which relaxes the crystal itself, and its effect from the ground state's method. Anharmonicity, spin–orbit coupling and excitons are omitted. PBE's zero-point shifts mostly lie within 25% of measured ones (Miglio and others, 2020), and slopes are usually too gentle. A run that names no functional takes r²SCAN where the tool allows that for the crystal, and otherwise PBEsol. In our tests on 15 crystals, r²SCAN's zero-point shifts were 40% over measured ones at the median. PBEsol's shifts are ABINIT's or Quantum ESPRESSO 7.5's, with our own pseudopotentials. r²SCAN's are VASP's, from displaced supercells. Our scripts join the sums and work out α, the expansion, supercells' force constants and, outside ABINIT, the longest waves."}, "values": {"zero-point_shift_of_the_gap_with_r²SCAN's_phonons_in_meV": null, "shift_of_the_gap_at_300_K_from_the_static_crystal's_with_r²SCAN's_phonons_in_meV": null, "change_of_the_gap_with_temperature_near_300_K_with_r²SCAN's_phonons_in_meV/K": null, "change_of_the_gap_with_temperature_near_300_K_at_a_fixed_lattice_with_r²SCAN's_phonons_in_meV/K": null, "zero-point_shift_of_the_gap_at_a_fixed_lattice_with_r²SCAN's_phonons_in_meV": null, "shift_of_the_gap_at_300_K_at_a_fixed_lattice_with_r²SCAN's_phonons_in_meV": null, "band_gap_at_300_K_with_r²SCAN's_phonons_in_eV": null, "Fröhlich_coupling_α_of_the_more_strongly_coupled_carrier_with_r²SCAN's_phonons": null}, "structure": {"cell": {"a": 7.341, "c": 29.149}, "sites": [["Cs", "6c", 0, 0, 0.1422], ["Y", "3a", 0, 0, 0], ["Y", "3b", 0, 0, 0.5], ["Te", "18f", 0.0011, 0.4972, 0.9402], ["O", "6c", 0, 0, 0.261], ["O", "6c", 0, 0, 0.383], ["O", "18f", 0.0062, 0.2486, 0.9515], ["O", "18f", 0.0413, 0.5244, 0.1227]], "relaxed_in": "r²SCAN", "starting_structure": "a measured one from the Crystallography Open Database"}, "notes_on_the_results": {"notes": ["The gap with temperature, by the non-adiabatic theory of Allen, Heine and Cardona in VASP, with r²SCAN's electrons and harmonic phonons in the ground state's own cell: no result. In r²SCAN it has an imaginary phonon, of 4i meV, away from Γ, so there are no harmonic vibrations to average over. So soft a mode depends on the functional and the meshes, and needn't mean that the crystal distorts. That phonon's wave vector is (0, 0.5, 1), in the reciprocal axes of the printed cell."]}, "run_times": {"this_calculation": ["Our DFT code, r²SCAN single point (26 atoms, 25 k-points): 6 s on 4 vCPUs (AMD EPYC).", "Our DFT code, r²SCAN single point, 4 runs (26 atoms, 81 k-points): 5 to 10 s each on 16 vCPUs, summing to 26 s.", "Our DFT code, r²SCAN DFPT permittivity and Born charges with their ground state (26 atoms, 25 k-points, further k-points of its own for the field's response): 21 s on 16 vCPUs (AMD EPYC).", "The learned potential PET-OMAD, relaxation, and quasi-harmonic phonons in supercells (26-atom unit cell): 3.6 min on 4 vCPUs (Intel Xeon).", "Our DFT code, r²SCAN single point with band energies, 4 runs (26 atoms, 25 k-points, bands at 38 k-points): 6 to 17 s each on 16 vCPUs, summing to 41 s.", "The learned potential PET-MAD, relaxation, and quasi-harmonic phonons in supercells (26-atom unit cell): 5.6 min on 4 vCPUs (Intel Xeon).", "The learned potential PET-OMat, relaxation, and quasi-harmonic phonons in supercells (26-atom unit cell): 3.9 min on 4 vCPUs (Intel Xeon)."]}}